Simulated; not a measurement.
{"formula": "LaAgGa6", "space_group": "P4/mmm", "property": "Bader charges", "method": {"name": "r²SCAN, with Bader's analysis of the density", "program": "our DFT code", "known_error": "In our tests on over 100 crystals, our DFT code's and VASP's mean charges of an element differed by 0.01 e in the median, and by about 0.3 e at most, in perchlorates, where our DFT code's match a calculation with all the electrons."}, "notes": ["Sites are numbered by element in the order of the structure's list, and are given only where an element's atoms differ by 0.05 e or more.", "A Bader charge is not an oxidation state: in a salt it's usually smaller, and in an alloy it also counts how the atoms share the space.", "Our own script averages the atoms' charges, and gives any maximum of the density on a bond between two like atoms of a non-metal or metalloid to those atoms.", "Electrons between the atoms, as in an electride, count as an atom's unless the density has a maximum there."], "values": {"mean_charges_e": {"La": 1.48, "Ag": -0.57, "Ga": -0.15}, "charges_of_unlike_sites_e": {"Ga1": -0.4, "Ga2": -0.03}, "mean_basin_volumes_Å3": {"La": 23.6, "Ag": 19.6, "Ga": 19.2}}, "structure": {"cell": {"a": 4.54, "c": 7.67}, "sites": [["La", "1a", 0, 0, 0], ["Ag", "1b", 0, 0, 0.5], ["Ga", "2h", 0.5, 0.5, 0.159], ["Ga", "4i", 0, 0.5, 0.3245]], "relaxed_in": "r²SCAN", "starting_structure": "a calculated one from the Alexandria database"}, "ground_state": {"method": "r²SCAN", "program": "our DFT code", "energy_above_hull_meV_per_atom": 0, "magnetic_order": "none"}, "run_times": {"this_property": ["Our DFT code, r²SCAN single point with Bader charges (8 atoms, 576 k-points): 29 s on 4 vCPUs (AMD EPYC)."]}}